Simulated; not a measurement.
{"formula": "K2TlGa3F12", "space_group": "R-3m", "property": "electric field gradients and quadrupole couplings", "method": {"name": "r²SCAN", "program": "dft", "known_error": "In our tests on 74 crystals, 83 quadrupole couplings of various elements lay typically 10% from the measured ones, and within 25% four times in five, though small ones can be far off."}, "notes": ["The gradients are for atoms at rest. Vzz is the tensor's principal value of largest size. A coupling is the size of eQVzz/h, for the isotope's tabulated quadrupole moment Q (Stone, IAEA, INDC(NDS)-0833, 2021). A site's number counts its element's sites in the structure's order.", "Spin–orbit coupling is left out, which can move the gradients at and beside Tl. In our tests it moved some heavy elements' by next to nothing, and Bi's in Bi₂Se₃ by over half.", "We haven't compared a gradient at Tl with measurement, so the known error doesn't cover it.", "The remaining notes are on the crystal's structure and ground state.", "Without spin–orbit coupling, the gap in r²SCAN of a halide of Tl or Pb is typically about 10% too narrow."], "structure": {"cell": {"a": 7.319, "c": 17.86}, "sites": [["K", "6c", 0, 0, 0.3752], ["Tl", "3a", 0, 0, 0], ["Ga", "9d", 0.5, 0, 0.5], ["F", "18h", 0.1282, 0.8718, 0.1488], ["F", "18h", 0.1374, 0.8626, 0.7335]], "relaxed_in": "r²SCAN", "starting_structure": "a calculated one from the Alexandria database"}, "values": {"sites": {"K": {"Vzz_1e21_V_per_m2": -1.55, "asymmetry": 0.0, "isotope": "39K", "quadrupole_coupling_size_MHz": 2.26, "highest_NQR_line_MHz": 1.13}, "Tl": {"Vzz_1e21_V_per_m2": 5.94, "asymmetry": 0.0}, "Ga": {"Vzz_1e21_V_per_m2": -9.69, "asymmetry": 0.05, "Vzz_axis": "towards a neighbouring F", "isotope": "69Ga", "quadrupole_coupling_size_MHz": 40.1, "highest_NQR_line_MHz": 20.0}, "F1": {"Vzz_1e21_V_per_m2": 11.2, "asymmetry": 0.37}, "F2": {"Vzz_1e21_V_per_m2": 11.0, "asymmetry": 0.02}}}, "ground_state": {"method": "r²SCAN", "program": "dft", "energy_above_hull_meV_per_atom": 30, "magnetic_order": "none"}, "notes_on_the_results": {"notes": ["Among the atoms of Ga, Vzz lies along 3 different directions.", "By Löwdin's projections, Ga's p orbital along the axis of Vzz holds 0.38 electrons, and the two across it 0.36 each on average. These counts move charge from anions to cations, so they compare only between sites with like neighbours, and to about 0.03 electron. In our tests an imbalance of under 0.2 electron followed the gradient poorly."]}, "run_times": {"this_property": ["r²SCAN single point with electric field gradients (18 atoms, 5×5×5 k-mesh): 17 s on 4 vCPUs (Intel Xeon).", "r²SCAN single point (18 atoms, 5×5×5 k-mesh): 25 s on 4 vCPUs (Intel Xeon).", "Together these used 2.8 vCPU-minutes."]}}